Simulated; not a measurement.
{"material": "amorphous Hf₇₁Ti₂₉ oxide", "nominal_atomic_percent": {"Hf": 23.67, "O": 66.67, "Ti": 9.67}, "how_its_cells_were_made": "The learned potential PET-MAD-S 1.6 cooled 6 melts of about 102 atoms (starting temperature 4100 to 4400 K) at 90 to 97 K/ps, with its pressure corrected to DFT's, to 45% of their starting temperature, and then to 300 K in a few ps. VASP, in r²SCAN+rVV10 without spin, then relaxed each glass's atoms and volume at 0 K. Springs kept the hot anions from pairing. So fast a quench leaves more disorder than a real glass has, and the composition may really crystallise or unmix.", "cell": "Number 1 of 6. One cell's values scatter about the glass's.", "atoms_in_the_cell": {"Hf": 24, "O": 68, "Ti": 10}, "structure": {"method": "A learned potential's quench, last relaxed in r²SCAN+rVV10 by our DFT code.", "cubic_cell_side_angstrom": 10.685, "positions_angstrom": {"Hf": [[0.37, 9.75, 2.47], [0.59, 5.25, 8.39], [5.2, 3.8, 3.27], [8.03, 3.81, 8.8], [3.17, 4.58, 0.39], [2.47, 0.37, 10.37], [7.52, 9.57, 4.2], [2.4, 7.72, 0.83], [2.2, 8.29, 8.39], [10.0, 0.95, 5.08], [2.08, 2.73, 5.73], [8.31, 7.1, 8.39], [10.07, 8.1, 5.9], [2.48, 1.67, 2.72], [8.07, 1.54, 2.3], [4.92, 6.02, 8.76], [5.24, 10.14, 1.93], [3.53, 7.03, 6.04], [10.36, 9.25, 9.83], [10.08, 4.7, 5.43], [5.35, 9.33, 8.98], [0.36, 2.85, 0.4], [6.72, 5.7, 6.0], [9.12, 6.46, 2.94]], "O": [[0.34, 9.64, 4.7], [3.92, 8.44, 1.95], [7.83, 0.96, 4.56], [3.09, 0.77, 5.5], [2.57, 5.89, 1.8], [7.01, 2.95, 3.27], [0.88, 7.7, 2.36], [1.35, 1.86, 9.53], [6.29, 7.56, 8.98], [7.98, 7.32, 6.4], [3.53, 2.82, 7.13], [9.97, 8.4, 7.94], [1.71, 8.4, 6.36], [4.69, 5.56, 6.87], [3.52, 2.95, 4.01], [4.53, 0.01, 7.56], [3.46, 9.23, 9.92], [3.66, 0.61, 1.39], [4.23, 1.44, 9.69], [5.3, 0.4, 3.78], [9.57, 9.37, 1.09], [1.03, 1.06, 1.3], [1.35, 10.08, 8.76], [8.89, 1.56, 6.99], [9.3, 5.54, 9.18], [5.28, 5.68, 2.66], [1.39, 4.49, 10.1], [3.56, 6.52, 10.25], [9.67, 0.41, 3.11], [7.07, 10.29, 8.47], [0.76, 1.19, 6.61], [4.61, 3.36, 1.37], [1.33, 4.44, 4.62], [7.43, 10.21, 2.22], [6.39, 9.65, 5.89], [7.88, 7.08, 1.52], [0.64, 3.78, 6.97], [6.9, 5.42, 8.12], [9.89, 3.06, 9.18], [4.6, 4.23, 9.64], [2.22, 6.24, 7.65], [9.31, 2.54, 1.23], [2.25, 10.24, 3.25], [8.24, 5.47, 4.39], [4.16, 7.98, 7.8], [10.55, 5.17, 2.35], [10.18, 6.14, 6.87], [6.06, 9.34, 0.24], [3.86, 9.06, 5.18], [8.91, 9.89, 5.93], [6.41, 1.4, 1.02], [1.07, 1.75, 4.18], [9.69, 0.37, 9.33], [1.36, 9.5, 0.62], [10.66, 6.56, 4.5], [6.43, 2.49, 8.7], [5.4, 6.94, 5.04], [6.14, 1.53, 6.31], [9.37, 2.9, 4.66], [7.18, 3.88, 10.62], [5.98, 3.98, 5.19], [1.01, 7.46, 9.8], [2.96, 6.7, 4.16], [8.19, 4.05, 6.56], [8.48, 8.4, 9.9], [2.01, 3.3, 1.57], [8.97, 8.27, 3.88], [6.04, 8.54, 3.18]], "Ti": [[4.88, 0.01, 5.51], [5.79, 2.74, 10.59], [10.59, 1.5, 8.3], [4.78, 1.84, 7.95], [7.8, 8.73, 0.89], [1.33, 5.83, 3.27], [4.69, 7.24, 3.3], [7.46, 2.77, 5.24], [2.19, 9.92, 5.07], [7.55, 0.24, 6.93]]}}, "density": {"method": "The volume that VASP's r²SCAN+rVV10 gave after the learned potential's quench.", "known_error": "It was 4% from the measured density (root mean square) in 45 oxide glasses and dense films.", "g_per_cm3": 7.96}, "thermal_conductivity": {"method": "Calculated by the harmonic theory of Allen and Feldman, in r²SCAN+rVV10 without spin, by our plane-wave PAW DFT code. That relaxed the cell's atoms again at its volume, to 0.003 eV/Å, and found its force constants by perturbation theory, at 500 eV and Γ. They were interpolated to 4×4×4 wavevectors, with the long-ranged forces of the Born charges. A mode's diffusivity sums its couplings to the others by the heat flux, and we gave that sum's delta function a Gaussian's standard deviation of 1.2 meV, which is four spacings of the lower half of the modes. The modes have Bose–Einstein statistics, and the structure is frozen at every temperature. Anharmonicity, the long free paths of sound waves, any electrons' heat and a film's interfaces are left out.", "known_error": "It usually reads low, and it failed its check on films. For about 55 bulk oxide glasses at room temperature, it gave a median 0.8 of the measured value, and 0.65 to 1.1 for eight in ten. About a quarter of those were measured as diffusivities, which we multiplied by our own heat capacities. For 19 oxide and nitride films the median was 0.8 too, but that range was 0.5 to 1.6, and it predicted the changes between one laboratory's films no better than assuming none. In–Zn and In–Ga–Zn oxides read 0.45 to 0.75, and no oxide of Hf or Zr could be checked. Other temperatures are nearly unchecked, and the cold values can be much lower still, as Si₃N₄'s was at 100 K.", "cautions": ["Some of these results are doubtful; see the notes after them."], "at_300_k_w_per_m_k": 0.845, "along_x_y_and_z_at_300_k_w_per_m_k": [0.883, 0.809, 0.844], "by_temperature_w_per_m_k": {"100 K": 0.384, "150 K": 0.546, "200 K": 0.676, "250 K": 0.774, "300 K": 0.845, "400 K": 0.937, "500 K": 0.988, "600 K": 1.02}, "notes_on_the_results": {"cautions": ["In this cell, the Bragg reflections are near or over our limit for a glass, so there may be some crystalline order."]}}, "dielectric_response": {"method": "Perturbation theory in r²SCAN+rVV10 by our DFT code, on a shifted 2×2×2 mesh, with the ions' part from the harmonic modes at Γ. One soft mode can dominate that part in a cell.", "known_error": "These weren't themselves checked against measurements. In 356 oxide cells both constants were a median 2% above those of a method in VASP, whose static constant erred by about 25% against measured oxides. That one was 1.6 to 1.8 times too high for five of nine films with much La or Zr, and only 0.4 to 0.6 of the four highest measured constants, those of Nb₂O₅, SrTa₂O₆, LaLuO₃ and a bismuth borate.", "electronic_dielectric_constant": 4.65, "static_dielectric_constant": 21.1, "mean_born_charges_e": {"Hf": 5.08, "O": -2.5, "Ti": 4.79}}, "run_times": ["r²SCAN+rVV10 relaxation, perturbation theory with a field and Allen–Feldman sums in our DFT code (102 atoms): 725 s on 16 vCPUs (AMD EPYC)."]}